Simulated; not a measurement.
{"formula": "CaAg5Ga2", "space_group": "Immm", "property": "electric field gradients and quadrupole couplings", "method": {"name": "r²SCAN", "program": "dft", "known_error": "In our tests on 74 crystals, 83 quadrupole couplings of various elements lay typically 10% from the measured ones, and within 25% four times in five, though small ones can be far off."}, "notes": ["The gradients are for atoms at rest. Vzz is the tensor's principal value of largest size. A coupling is the size of eQVzz/h, for the isotope's tabulated quadrupole moment Q (Stone, IAEA, INDC(NDS)-0833, 2021). A site's number counts its element's sites in the structure's order."], "caution": "Some of these results are doubtful; see the notes after them.", "structure": {"cell": {"a": 3.979, "b": 7.716, "c": 10.177}, "sites": [["Ca", "2a", 0, 0, 0], ["Ag", "2d", 0.5, 0, 0.5], ["Ag", "8l", 0, 0.1905, 0.3555], ["Ga", "4j", 0.5, 0, 0.2381]], "relaxed_in": "r²SCAN", "starting_structure": "a calculated one from the Alexandria database"}, "values": {"sites": {"Ca": {"Vzz_1e21_V_per_m2": -1.47, "asymmetry": 0.44, "isotope": "43Ca", "quadrupole_coupling_size_MHz": 1.45, "highest_NQR_line_MHz": 0.305}, "Ag1": {"Vzz_1e21_V_per_m2": 4.56, "asymmetry": 0.96}, "Ag2": {"Vzz_1e21_V_per_m2": -5.25, "asymmetry": 0.28}, "Ga": {"Vzz_1e21_V_per_m2": 5.9, "asymmetry": 0.3, "Vzz_axis": "along a", "isotope": "69Ga", "quadrupole_coupling_size_MHz": 24.4, "highest_NQR_line_MHz": 12.4}}}, "ground_state": {"method": "r²SCAN", "program": "dft", "energy_above_hull_meV_per_atom": 82, "magnetic_order": "none"}, "notes_on_the_results": {"notes": ["By Löwdin's projections, Ga's p orbital along the axis of Vzz holds 0.81 electrons, and the two across it 0.98 each on average. These counts move charge from anions to cations, so they compare only between sites with like neighbours, and to about 0.03 electron. In our tests an imbalance of under 0.2 electron followed the gradient poorly.", "At Ca, Ag1 and Ag2, a coarser mesh of k-points may change the gradient by up to a quarter, or by 0.04 × 10²¹ V/m² where it is small.", "Where the asymmetry is near 1, Vzz's sign and axis say little."]}, "run_times": {"this_property": ["r²SCAN single point with electric field gradients, 2 runs (8 atoms): 15 s (1,728 k-points) and 26 s (3,072 k-points) on 16 vCPUs (AMD EPYC).", "r²SCAN single point (8 atoms, 640 k-points): 39 s on 4 vCPUs (Intel Xeon).", "Together these used 14 vCPU-minutes."]}}